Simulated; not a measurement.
{"formula": "Cr3FeRh4", "space_group": "I4/mmm", "property": "relaxed structure and formation energy", "method": {"name": "r²SCAN", "program": "dft", "known_error": "On magnetic metals in our tests, it missed measured formation enthalpies by 0.08 eV per atom and volumes by 2% on average. Its competing phases and elements may have used any of our builds. Put on one zero, their energies agreed within 0.13 meV per atom in nine of ten, but about one magnetic run in fifty ended in another state."}, "notes": ["A learned potential took the relaxation's first steps, and DFT finished it. No distortion of lower symmetry was looked for, except any that an order of spins or orbitals brings, so the crystal may be unstable against one.", "In our tests the cohesive energies of 22 transition metals missed by 0.4 eV per atom on average, and a compound carries its elements' errors in proportion.", "The states at the Fermi level are averaged over about 0.1 eV.", "A label such as Cr1 counts that element's sites, in the structure's order.", "The formation energy is relative to antiferromagnetic bcc Cr, ferromagnetic bcc Fe and fcc Rh.", "Our list of phases has no other structure of this formula, so none was compared.", "r²SCAN puts the magnetic metals Cr, Fe and Co too low in energy beside many of their compounds, so one that has been made can seem unstable, most of all where that element is among its competing phases. In our tests, the formation energies of CoSb, Co₂P, Zr₂Co, HfCo₂, FeGe, FeSi and Cr₃Si lay about 0.1 to 0.2 eV per atom above measured ones, but those of Pt's alloys with Cr or Fe (CrPt₃, FePt, FePt₃ and Fe₃Pt) lay about as far below.", "r²SCAN can give a metal moments that are too large, or that the real one lacks, and can choose the wrong order.", "r²SCAN's large moments on Cr made several metals' volumes over 5% too large in our tests."], "structure": {"cell": {"a": 3.842, "c": 14.54}, "sites": [["Cr", "2a", 0, 0, 0], ["Cr", "4e", 0, 0, 0.2519], ["Fe", "2b", 0, 0, 0.5], ["Rh", "8g", 0, 0.5, 0.1231]], "relaxed_in": "r²SCAN", "before_relaxation": {"source": "a calculated one from the Alexandria database", "space_group": "I4/mmm", "cell": {"a": 3.797, "c": 14.555}, "sites": [["Cr", "2a", 0, 0, 0], ["Cr", "4e", 0, 0, 0.2514], ["Fe", "2b", 0, 0, 0.5], ["Rh", "8g", 0, 0.5, 0.1278]]}}, "values": {"formation_energy_eV_per_atom": -0.171, "energy_above_hull_meV_per_atom": 7, "cohesive_energy_eV_per_atom": 4.78, "band_gap_eV": 0.0, "states_at_fermi_level_per_eV_per_atom": 0.94, "unenhanced_sommerfeld_coefficient_mJ_per_K2_per_mol_of_atoms": 2.23, "density_g_per_cm3": 9.65, "volume_Å3_per_atom": 13.42, "magnetic_order": "antiferromagnetic", "kind_of_order_is_decided_in_this_method": true, "net_moment_μB_per_formula_unit": 0.0, "dimensions_of_bonding": 3, "is_polar": false, "nearest_neighbours_Å": {"Cr–Rh": 2.63, "Fe–Rh": 2.63}, "neighbours": {"Cr1": "8 Rh at 2.63 Å and 4 Fe at 2.72 Å [cuboctahedron]", "Cr2": "8 Rh (4 at 2.65 and 4 at 2.68 Å) and 4 Cr at 2.72 Å [cuboctahedron]", "Fe": "8 Rh at 2.63 Å and 4 Cr at 2.72 Å [cuboctahedron]", "Rh": "6 Cr (2 at 2.63, 2 at 2.65 and 2 at 2.68 Å), 2 Fe at 2.63 Å and 4 Rh at 2.72 Å [cuboctahedron]"}, "shortest_distances_of_other_pairs_Å": {"Fe–Fe": 3.84}, "lowest_mixture_of_other_formulas": [{"formula": "CrRh", "space_group": "Pmma", "share_of_atoms": 0.75, "formation_energy_eV_per_atom": -0.159, "structure_is_by_analogy": true}, {"formula": "FeRh", "space_group": "Pm-3m", "share_of_atoms": 0.25, "formation_energy_eV_per_atom": -0.235, "structure_is_from": "the Materials Project"}], "energy_above_that_mixture_meV_per_atom": 7}, "notes_on_the_results": {"notes": ["The hull is built from a list of measured and predicted phases of these elements, in the same method. Most of those were relaxed by a learned potential and then loosely by DFT, which in a few left the potential's cell as it was. Where a further search of such a phase's structure and magnetic order ended lower and lowers the hull, that result counts."]}, "run_times": {"relaxation_and_ground_state": ["The learned potential PET-OMat, first guess at the structure, which DFT may not use (8 atoms): 10 s on 4 vCPUs (AMD EPYC).", "r²SCAN single point, 25 runs: from 7 s (8 atoms, 400 k-points, light settings) to 33 s (16 atoms, 196 k-points, spin-polarised, light settings) on 4 vCPUs (AMD EPYC), summing to 7.0 min.", "r²SCAN single point, 9 runs (spin-polarised): from 11 s (16 atoms, 200 k-points, light settings) to 45 s (32 atoms, 128 k-points, light settings) on 16 vCPUs (AMD EPYC), summing to 2.9 min.", "r²SCAN relaxation, 10 runs (spin-polarised): from 9 s (8 atoms, 400 k-points, 2 steps) to 39 s (16 atoms, 196 k-points, 12 steps) on 16 vCPUs (AMD EPYC), summing to 4.0 min.", "r²SCAN single point with band energies (16 atoms, 392 k-points, bands at 123 k-points, spin-polarised): 33 s on 16 vCPUs (AMD EPYC).", "Together these used 2.5 vCPU-hours."]}}